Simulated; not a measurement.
{"formula": "Sr2InNbO6", "space_group": "Fm-3m", "property": "refractive index and optical absorption", "method": {"name": "r²SCAN by independent particles, moved to HSE06's gap, without excitons, local fields, phonons or spin–orbit coupling", "program": "dft", "known_error": "In our tests on 54 crystals with direct gaps over 1.2 eV, it missed the refractive index measured below the gap by 3% on average, while Abbe numbers were about a quarter too high, and absorption near the edge was often only half the measured."}, "notes": ["The onsets share the error of HSE06's gap. In our tests on 35 oxides of early transition metals to which it gave over 4 eV, HSE06's gap was always wider than the measured one, mostly an edge of absorption, by 1.0 eV on average.", "The remaining notes are on the crystal's structure and ground state.", "In a wide-gap oxide of Ti, V, Nb, Ta, Mo or W, the gap in r²SCAN is typically 0 to 15% below the measured edge of absorption, by our tests."], "structure": {"cell": {"a": 8.175}, "sites": [["Sr", "8c", 0.25, 0.25, 0.25], ["In", "4a", 0, 0, 0], ["Nb", "4b", 0.5, 0.5, 0.5], ["O", "24e", 0.2589, 0, 0]], "relaxed_in": "r²SCAN", "starting_structure": "a calculated one from the Materials Project"}, "values": {"refractive_index_at_long_wavelengths": 2.0, "electronic_permittivity": 4.01, "refractive_index_at_589_nm": 2.05, "abbe_number": 33, "onset_of_direct_absorption_at_1_per_μm_eV": 5.33, "onset_above_band_gap_eV": 0.08, "onset_of_direct_absorption_at_10_per_μm_eV": 5.57, "direct_absorption_at_589_nm_per_μm": 0, "efficiency_of_an_ideal_solar_cell_0.5_μm_thick_by_direct_absorption_percent": 0.0}, "ground_state": {"method": "r²SCAN", "program": "dft", "energy_above_hull_meV_per_atom": 39, "magnetic_order": "none"}, "notes_on_the_results": {"notes": ["Every transition is moved up by 1.07 eV, which makes the least direct gap 5.26 eV, as in HSE06. That is also its band gap, to within 0.02 eV.", "The transition across r²SCAN's least direct gap, at Γ, is forbidden or nearly so: its Kane energy 2|p|²/m is under 0.01 eV. The first transition at that point whose mean Kane energy is 1 eV or more lies 0.67 eV higher.", "Up to 12 eV, the mean ε₂, smoothed by 0.1 eV, has peaks of 5.7 at 6.5 eV, 5.7 at 7.6 eV, 4.5 at 9.2 eV and 5.0 at 10.6 eV.", "The remaining notes are on the crystal's structure and ground state.", "The crystal lies 39 meV per atom above another structure of this formula, a measured one (COD 1528928) in space group P2_1/c."]}, "run_times": {"this_property": ["HSE06 single point (10 atoms, 4×4×4 k-mesh): 7 s on 16 vCPUs (Intel Xeon).", "r²SCAN single point with independent-particle optics (10 atoms, 5×5×5 k-mesh, 87 bands, k·p interpolation between the k-points): 19 s on 4 vCPUs (Intel Xeon).", "r²SCAN single point with independent-particle optics (10 atoms, 5×5×5 k-mesh, 1 k-point for the optics, 33 empty bands): 8 s on 4 vCPUs (Intel Xeon).", "Together these used 3.7 vCPU-minutes."]}}